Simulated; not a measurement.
{"formula": "SiAs4Te7", "space_group": "P-3m1", "property": "infrared spectrum", "method": {"name": "r²SCAN+rVV10, from the harmonic vibrations at Γ and the Born charges, with the response to a field in r²SCAN", "program": "dft", "known_error": "In our tests of r²SCAN on 200 measured infrared and Raman lines of 41 crystals, half of the frequencies were within 1.6% and nine in ten within 7%, soft ones worst, but no intensity was compared with a measurement."}, "notes": ["By symmetry, the optical modes are 5A1g + 5Eg, seen in Raman spectra alone; and 6A2u + 6Eu, seen in infrared spectra alone.", "Only a few kinds of bond are examined in naming a mode's motion, so it may also stretch others.", "The lines are at their harmonic, transverse frequencies, and a negative one is imaginary. Stability away from Γ wasn't calculated. Intensities are areas, averaged over directions and for a mole of the formula as it's written. A relative one has the largest as 100, and is null where symmetry forbids the line. Brackets give the direction of the field that is absorbed. Only the main shares of the kinetic energy are given.", "The remaining notes are on the crystal's structure and ground state.", "With spin–orbit coupling a gap in r²SCAN+rVV10 is usually too narrow, so it needn't be nearer the real one than the gap without."], "caution": "Some of these results are doubtful; see the notes after them.", "structure": {"cell": {"a": 4.054, "c": 23.081}, "sites": [["Si", "1a", 0, 0, 0], ["As", "2d", "1/3", "2/3", 0.1527], ["As", "2d", "1/3", "2/3", 0.4203], ["Te", "1b", 0, 0, 0.5], ["Te", "2c", 0, 0, 0.2212], ["Te", "2d", "1/3", "2/3", 0.6486], ["Te", "2d", "1/3", "2/3", 0.9291]], "relaxed_in": "r²SCAN+rVV10", "starting_structure": "a calculated one from the Alexandria database"}, "values": {"infrared_active_lines": 12, "strongest_line_cm-1": null}, "ground_state": {"method": "r²SCAN+rVV10", "program": "dft", "energy_above_hull_meV_per_atom": 73, "magnetic_order": "none"}, "notes_on_the_results": {"notes": ["In r²SCAN+rVV10 the least direct gap is only 0.21 eV, under our limit of 0.3 eV, below which the response to a field may not be converged. So the spectrum's numbers are only as calculated, and the instability is unsure too. None but the number of lines counts as a value.", "The mode at 72i cm⁻¹ would give the strongest line if its frequency were real.", "The Born charges, as means over directions and each element's atoms, are 8.07 for Si, 9.98 for As and −6.85 for Te. A line's dipole needn't follow from the mean Born charges, since their principal values run from 3.70 to 10.25 for Si, from 4.26 to 14.56 for As and from −9.96 to −0.95 for Te.", "An imaginary frequency means that in r²SCAN+rVV10 the crystal would distort along that vibration. Moving the atoms along the vibration at 72i cm⁻¹ would lower the space group to Cm or C2, or further, depending on how its components are combined.", "Spin–orbit coupling closes the gap in r²SCAN+rVV10, so these values, which leave it out, may be far off.", "The remaining notes are on the crystal's structure and ground state.", "In r²SCAN+rVV10, a gap as narrow as this crystal's is often half the real one, or less."]}, "run_times": {"this_property": ["r²SCAN+rVV10 finite-difference Γ-point phonons with their ground state (12 atoms, 144 k-points): 2.5 min on 16 vCPUs (AMD EPYC).", "r²SCAN DFPT permittivity and Born charges with their ground state (12 atoms, 144 k-points, 900-point k-mesh for the density and further k-points of its own for the field's response): 6.8 min on 16 vCPUs (AMD EPYC).", "Together these used 2.5 vCPU-hours."]}}